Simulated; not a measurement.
{"formula": "Na2Ba2B10O17(OH)2", "space_group": "C2", "property": "phonon spectrum", "method": {"name": "harmonic phonons by finite displacements in r²SCAN", "program": "The DFT code for the forces and phonopy 4.13 for the interpolation, with our own scripts for the force constants and sums", "known_error": "In our tests of r²SCAN on insulators without moments, the highest optical frequency at Γ, without any longitudinal shift, was typically 1.3% from the measured one (91 crystals) and the entropy at 298 K 1.2% (62), with nine in ten within about 6 and 4%, but one soft polar mode was 30% too low."}, "notes": ["The force constants are from frozen waves at 6 distinct wavevectors, on a superlattice that is at least 13 Å across.", "The LO–TO splitting is from Born charges and ε∞ found by perturbation theory with r²SCAN.", "The optical frequencies at Γ are without the shift of the longitudinal modes.", "The sums over the modes are given whether or not the crystal survives to each temperature, and leave out anharmonicity and thermal expansion.", "An instability between the calculated wavevectors could be missed, as could a weak one to a uniform strain.", "The Debye temperature is that of a Debye spectrum with the same mean frequency, and can lie far from the usual one, which rests on the sound waves.", "The dispersion's lines are in the reciprocal axes of the conventional cell, and run from Γ up to the wave that doubles the primitive cell. A point with * is interpolated, which is least sure for the lowest branches, and can make a real mode imaginary. At ζ = 0 the longitudinal modes have their shift for that direction. Only the lowest and the highest modes are listed, and … stands for the rest.", "Wavevectors q are in the reciprocal axes of the conventional cell.", "The remaining notes are on the crystal's structure and ground state.", "The gap in r²SCAN is typically 20 to 30% too narrow, by our tests."], "caution": "Some of these results are doubtful; see the notes after them.", "values": {"has_imaginary_modes": null, "highest_frequency_cm-1": 3340, "optical_frequencies_at_gamma_cm-1": [57, 74, 95, 100, 100, 106, 115, 121, 128, 134, 135, 144, 145, 150, 153, 156, 181, 184, 198, 204, 205, 208, 224, 236, 251, 287, 293, 300, 347, 349, 355, 373, 380, 383, 391, 394, 418, 428, 450, 451, 466, 483, 489, 507, 513, 578, 586, 590, 600, 610, 628, 631, 641, 654, 668, 695, 708, 718, 722, 727, 732, 732, 768, 781, 788, 803, 806, 810, 850, 860, 876, 882, 902, 909, 937, 938, 939, 944, 964, 972, 992, 1010, 1030, 1048, 1053, 1056, 1095, 1109, 1132, 1146, 1204, 1222, 1313, 1315, 1351, 1384, 1406, 1411, 1425, 1427, 3321, 3322], "highest_longitudinal_frequency_at_gamma_cm-1": 3340, "frequencies_at_zone_boundary_cm-1": {"q = (0, 0, 1/2)": [20, 54, 59, 60, 88, 96, 100, 105, 108, 113, 120, 133, 137, 137, 146, 146, 157, 159, 162, 186, 189, 196, 199, 208, 210, 221, 225, 239, 285, 291, 301, 345, 357, 364, 374, 379, 383, 393, 398, 416, 427, 450, 457, 462, 480, 496, 503, 510, 581, 584, 588, 600, 610, 627, 633, 651, 657, 667, 695, 711, 712, 725, 726, 728, 745, 758, 781, 796, 798, 810, 816, 857, 866, 874, 882, 903, 911, 935, 938, 946, 959, 970, 978, 1011, 1026, 1034, 1048, 1059, 1063, 1109, 1111, 1139, 1145, 1221, 1223, 1314, 1325, 1351, 1401, 1407, 1426, 1428, 1438, 3323, 3334], "q = (1/2, 1/2, 0)": [62, 80, 84, 88, 92, 99, 110, 113, 118, 123, 127, 136, 142, 147, 151, 153, 163, 169, 174, 181, 186, 196, 207, 214, 227, 247, 264, 287, 288, 299, 305, 319, 333, 339, 359, 378, 384, 399, 406, 417, 421, 436, 444, 457, 473, 485, 500, 504, 540, 577, 588, 603, 610, 635, 643, 650, 662, 678, 685, 699, 714, 717, 718, 726, 733, 754, 770, 779, 791, 810, 850, 856, 864, 874, 887, 906, 913, 941, 948, 962, 980, 992, 1002, 1011, 1022, 1034, 1043, 1063, 1066, 1098, 1115, 1134, 1148, 1206, 1208, 1315, 1327, 1369, 1381, 1394, 1419, 1440, 1449, 3322, 3325], "q = (1, 0, 1/2)": [65, 79, 82, 88, 92, 99, 106, 115, 118, 126, 128, 132, 137, 146, 153, 156, 163, 164, 176, 196, 198, 203, 215, 227, 243, 248, 256, 266, 280, 306, 310, 312, 332, 345, 349, 368, 372, 402, 405, 419, 422, 432, 438, 457, 458, 477, 481, 512, 566, 572, 604, 624, 629, 640, 644, 647, 667, 673, 676, 684, 702, 712, 725, 728, 732, 736, 738, 783, 785, 840, 858, 860, 873, 887, 891, 913, 921, 922, 942, 964, 977, 977, 993, 1010, 1016, 1032, 1051, 1076, 1084, 1093, 1110, 1124, 1126, 1211, 1215, 1321, 1332, 1359, 1379, 1394, 1420, 1425, 1481, 3322, 3325], "q = (1, 0, 0)": [71, 85, 86, 86, 96, 106, 111, 117, 122, 127, 128, 137, 139, 143, 155, 156, 158, 169, 172, 182, 186, 210, 211, 233, 234, 238, 259, 264, 276, 305, 314, 317, 326, 339, 353, 370, 370, 402, 405, 420, 422, 434, 441, 456, 464, 474, 483, 515, 568, 573, 603, 621, 627, 639, 644, 652, 659, 675, 677, 688, 693, 716, 723, 726, 733, 738, 749, 775, 788, 842, 855, 866, 868, 881, 894, 909, 918, 922, 941, 969, 977, 985, 986, 1013, 1024, 1025, 1042, 1078, 1083, 1090, 1113, 1117, 1147, 1200, 1215, 1323, 1332, 1357, 1391, 1400, 1408, 1427, 1476, 3321, 3325], "q = (1/2, 1/2, 1/2)": [73, 80, 85, 91, 95, 98, 103, 115, 118, 124, 130, 135, 139, 144, 152, 152, 161, 171, 181, 183, 194, 200, 206, 216, 225, 234, 269, 284, 288, 297, 304, 315, 334, 351, 367, 373, 379, 400, 402, 416, 422, 432, 446, 460, 472, 485, 499, 502, 539, 574, 585, 605, 614, 636, 642, 658, 664, 672, 684, 700, 714, 719, 723, 723, 729, 748, 769, 786, 790, 811, 846, 854, 870, 878, 887, 906, 914, 939, 950, 963, 973, 993, 996, 1013, 1023, 1034, 1046, 1063, 1075, 1099, 1119, 1127, 1134, 1208, 1212, 1317, 1327, 1367, 1381, 1392, 1424, 1442, 1446, 3321, 3326]}, "dispersion_cm-1": {"(ζ, 0, 0)": {"ζ = 0": [0, 0, 0, 57, 74, 97, 100, 101, 106, 117, 121, 128, 134, 136, 145, 149, 151, "…", 1416, 1425, 1465, 3322, 3326], "ζ = 1/2*": [54, 56, 82, 85, 89, 95, 102, 109, 115, 118, 128, 128, 132, 141, 150, "…", 1415, 1424, 1472, 3321, 3326], "ζ = 1": [71, 85, 86, 86, 96, 106, 111, 117, 122, 127, 128, 137, 139, 143, 155, "…", 1408, 1427, 1476, 3321, 3325]}, "(0, ζ, 0)": {"ζ = 0": [0, 0, 0, 57, 74, 95, 100, 102, 106, 115, 126, 128, 135, 140, 144, 150, 150, "…", 1425, 1427, 1438, 3321, 3329], "ζ = 1/2*": [57, 83, 84, 87, 97, 98, 111, 111, 120, 121, 132, 138, 146, 149, 153, "…", 1418, 1423, 1456, 3322, 3325], "ζ = 1": [71, 85, 86, 86, 96, 106, 111, 117, 122, 127, 128, 137, 139, 143, 155, "…", 1408, 1427, 1476, 3321, 3325]}, "(0, 0, ζ)": {"ζ = 0": [0, 0, 0, 57, 74, 95, 100, 103, 106, 116, 121, 134, 134, 138, 145, 147, 153, "…", 1425, 1426, 1438, 3322, 3335], "ζ = 1/4*": [14, 35, 55, 56, 72, 96, 99, 105, 106, 116, 121, 134, 135, 141, 143, "…", 1426, 1427, 1438, 3323, 3335], "ζ = 1/2": [20, 54, 59, 60, 88, 96, 100, 105, 108, 113, 120, 133, 137, 137, 146, "…", 1426, 1428, 1438, 3323, 3334]}}, "density_of_states": {"bin_width_cm-1": 200, "percent_of_modes": [21, 15, 12, 17, 13, 10, 6, 3, 0, 0, 0, 0, 0, 0, 0, 0, 2]}, "mean_frequency_cm-1": 668, "mean_frequency_by_element_cm-1": {"Na": 156, "Ba": 108, "H": 1685, "B": 881, "O": 562}, "debye_temperature_of_the_mean_frequency_K": 1282, "widest_gap_cm-1": 1839, "branch_groups": [{"branches": 37, "range_cm-1": [0, 384], "kinetic_energy_percent": {"O": 58, "Ba": 16, "Na": 16}}, {"branches": 11, "range_cm-1": [391, 519], "kinetic_energy_percent": {"O": 86, "B": 13}}, {"branches": 27, "range_cm-1": [539, 894], "kinetic_energy_percent": {"O": 57, "B": 36}}, {"branches": 18, "range_cm-1": [902, 1155], "kinetic_energy_percent": {"B": 53, "O": 45}}, {"branches": 2, "range_cm-1": [1200, 1231], "kinetic_energy_percent": {"H": 65, "O": 17, "B": 17}}, {"branches": 2, "range_cm-1": [1311, 1336], "kinetic_energy_percent": {"B": 73, "O": 25}}, {"branches": 6, "range_cm-1": [1351, 1481], "kinetic_energy_percent": {"B": 69, "O": 27}}, {"branches": 2, "range_cm-1": [3320, 3340], "kinetic_energy_percent": {"H": 94}}], "zero_point_energy_meV_per_atom": 124.3, "vibrational_free_energy_meV_per_atom": {"50 K": 124, "100 K": 123, "200 K": 117, "298 K": 106, "600 K": 46, "1000 K": -80}, "vibrational_entropy_J_per_K_mol_atoms": {"50 K": 0.9, "100 K": 3.3, "200 K": 8.4, "298 K": 12.9, "600 K": 24.6, "1000 K": 35.5}, "isochoric_heat_capacity_J_per_K_mol_atoms": {"50 K": 2.1, "100 K": 5.1, "200 K": 9.7, "298 K": 13.4, "600 K": 19.7, "1000 K": 22.5}, "isochoric_specific_heat_at_298_K_J_per_g_K": 0.637, "mean_on_site_force_constant_N_per_m": {"Na": 38, "Ba": 116, "H": 244, "B": 577, "O": 420}, "rms_displacement_along_one_axis_at_298_K_Å": null, "rms_displacement_along_one_axis_at_0_K_Å": null, "rms_displacement_by_axis_at_298_K_Å": null}, "structure": {"cell": {"a": 11.452, "b": 6.678, "c": 9.339, "beta": 93.68}, "sites": [["Na", "2a", 0, -0.0026, 0], ["Na", "2a", 0, 0.4821, 0], ["Ba", "4c", 0.1685, 0.1899, 0.3934], ["H", "4c", 0.2119, 0.8559, 0.828], ["B", "4c", 0.0325, 0.5194, 0.6735], ["B", "4c", 0.0521, 0.8854, 0.6365], ["B", "4c", 0.1173, 0.7515, 0.23], ["B", "4c", 0.1637, 0.2086, 0.7245], ["B", "4c", 0.2485, 0.2507, 0.9721], ["O", "2b", 0, 0.9582, 0.5], ["O", "4c", 0.0295, 0.9024, 0.2491], ["O", "4c", 0.066, 0.3236, 0.6517], ["O", "4c", 0.069, 0.5475, 0.2591], ["O", "4c", 0.0942, 0.6741, 0.6232], ["O", "4c", 0.1404, 0.7506, 0.0718], ["O", "4c", 0.1501, 0.2236, 0.8834], ["O", "4c", 0.1588, 0.001, 0.6759], ["O", "4c", 0.2257, 0.7962, 0.3131], ["O", "4c", 0.2285, 0.2788, 0.1146]], "relaxed_in": "r²SCAN", "starting_structure": "a measured one from the Crystallography Open Database"}, "ground_state": {"method": "r²SCAN", "program": "dft", "energy_above_hull_meV_per_atom": 0, "magnetic_order": "none"}, "notes_on_the_results": {"notes": ["The zone's boundary is listed only where a wave doubles the cell. The softest mode there has 43% of its kinetic energy on O, 40% on Ba and 12% on B, and moves the atoms mostly along b. O moves furthest.", "A mode at Γ or on the zone's boundary is too soft, beside the calculation's noise, to be sure of its frequency or that it's real, so the displacements are unsettled and may be far off, and the sums at 50 to 200 K are less sure than the rest."]}, "run_times": {"this_property": ["r²SCAN single point (35 atoms, 32 k-points): 19 s on 4 vCPUs (AMD EPYC).", "r²SCAN single point, 480 runs: from 5 s (35 atoms, 32 k-points) to 42 s (70 atoms, 16 k-points) on 16 vCPUs, summing to 2.4 h.", "r²SCAN DFPT permittivity and Born charges with their ground state (35 atoms, 30 k-points, further k-points of its own for the field's response): 26 s on 16 vCPUs (Intel Xeon).", "phonopy, phonon spectrum and thermal properties from given force constants (35 atoms): 12 s on 4 vCPUs (AMD EPYC).", "phonopy, phonon density of states from given force constants (35 atoms): 5 s on 4 vCPUs (AMD EPYC).", "phonopy, phonon dispersion from given force constants (35 atoms): 2 s on 4 vCPUs (AMD EPYC).", "Together these used 39 vCPU-hours."]}}